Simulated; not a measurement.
{"formula": "MoNiRu2", "space_group": "P4/mmm", "property": "optical response and colour of a metal", "method": {"name": "r²SCAN", "program": "dft", "known_error": "In our tests on 21 metals, its reflectance near 633 nm missed the measured one by 4 percentage points in the median, but by 19 to 28 in copper, TiN and AuAl₂, and in an earlier test by 38 in VN."}, "notes": ["The spectrum is that of independent particles, without local fields or spin–orbit coupling. The free electrons' damping isn't calculated, but taken as 0.1 eV. The transitions between bands are smeared by 0.1 eV, and their lifetimes, which would smooth peaks and dips, are left out.", "A reflectance is a flat surface's at normal incidence, and the colour is that of its mirror reflection in daylight. They and ε are means over polarisations. The film is free-standing and has that mean ε, and the sunlight is AM1.5G. The sphere is far smaller than the wavelength, and a value for a range is a mean over photon energy. The dip is the lowest clear local minimum from 390 to 750 nm, and its place is only rough.", "The lowest plasmon is taken as the first energy at which ε₁ rises through zero with an ε₂ under 2, or under 5 if that zero is sharp. The strongest peak of energy loss can lie far higher. Over 8 eV ε₁ often grazes zero, so the plasmon can be many eV wide, and another zero could have counted. Its energy hasn't been tested against measurement."], "values": {"unscreened_plasma_energy_of_free_electrons_eV": 5.98, "least_unscreened_plasma_energy_over_polarisations_eV": 5.68, "polarisation_of_plasmon_and_onset": "none, as they are those of the mean ε", "lowest_plasmon_eV": 10.01, "interband_onset_eV": null, "reflectance_percent": {"450 nm": 71, "550 nm": 70, "633 nm": 72, "650 nm": 72}, "permittivity_at_633_nm": {"ε1": -12, "ε2": 55}, "dip_in_reflectance": {"wavelength_nm": 510, "reflectance_percent": 69}, "interband_ε2": {"0.5 eV": 52, "0.75 eV": 92, "1 eV": 92, "1.25 eV": 72, "1.5 eV": 65, "2 eV": 53, "3 eV": 31, "5 eV": 8.0}, "plasmonic_quality_−ε1/ε2_at_633_nm": 0.22, "colour_CIELAB": {"L*": 87, "a*": 1, "b*": 0, "C*": 1}, "sunlight_absorbed_by_an_opaque_piece_percent": 28, "daylight_through_a_10_nm_film_percent": 7, "width_of_hyperbolic_range_eV": 0.0, "absorption_of_a_small_sphere_in_water_um2_per_um3": {"400 to 700 nm": 6.1, "700 to 1350 nm": 2.1}, "mean_interband_ε2_from_800_to_2500_nm": 79}, "structure": {"cell": {"a": 3.807, "c": 3.65}, "sites": [["Mo", "1a", 0, 0, 0], ["Ni", "1c", 0.5, 0.5, 0], ["Ru", "2e", 0, 0.5, 0.5]], "relaxed_in": "r²SCAN", "starting_structure": "a calculated one from the Alexandria database"}, "ground_state": {"method": "r²SCAN", "program": "dft", "energy_above_hull_meV_per_atom": 49, "magnetic_order": "none"}, "notes_on_the_results": {"notes": ["The free electrons' plasma energy is 5.98 eV (6.1 across c and 5.7 along c). The mean ε₁ first rises through zero at 0.58 eV, but with an ε₂ of 83 that is too damped to count as a plasmon. The lowest zero that is sharp, or has little loss, is the plasmon at 10.01 eV.", "Up to 8 eV, the mean ε₂ of the transitions between bands has a local peak of 101 at 0.9 eV. It is already over 1 at 0.3 eV, the lowest energy that is looked at, so no onset is given. A clear window, in which it stays under 1 just above the plasmon, is looked for only where the plasmon lies under 5 eV.", "The absorption of a small sphere of it in water has no strong, clear peak between 0.5 and 5 eV, but rises to 35 μm² per μm³ by 5 eV. The sphere's plasmon needs ε₁ near −3.5 and a small ε₂.", "From 1.13 eV to 1.52 eV, ε₁ is negative for one polarisation and positive for another, and that is the widest of several such stretches. But to count as hyperbolic it has to be larger in size than ε₂ in both, and no such range is 0.05 eV wide. Within that stretch it comes nearest at 1.24 eV, where ε is 5.3 + 69i across c and −12 + 84i along c."]}, "run_times": {"this_property": ["r²SCAN single point with independent-particle optics (4 atoms, 1,024 k-points, 73 bands, k·p interpolation between the k-points): 57 s on 4 vCPUs (AMD EPYC)."]}}